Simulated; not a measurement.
{"formula": "Pd6AuZn3", "space_group": "P2_1/m", "property": "plasma frequency and Fermi velocity", "method": {"name": "r²SCAN", "program": "The DFT code and BoltzTraP2 26.3.1", "known_error": "In our tests on 28 metals, its plasma frequencies missed the measured ones by 13% in the median and were mostly too high, most of all in the magnets Fe and FeSn, at 1.7 and 2.6 times the measured."}, "notes": ["BoltzTraP2 interpolated the bands from 11385 irreducible k-points. The sums over the Fermi surface are at 300 K, without spin–orbit coupling. The plasma frequency is Drude's, unscreened. All electrons are taken to have one mean free path λ, which isn't calculated. Correlations that make electrons heavier are left out."], "structure": {"cell": {"a": 7.98, "b": 4.135, "c": 8.952, "beta": 98.52}, "sites": [["Pd", "2e", 0.0395, 0.25, 0.4002], ["Pd", "2e", 0.225, 0.25, 0.9831], ["Pd", "2e", 0.3488, 0.25, 0.2908], ["Pd", "2e", 0.4334, 0.25, 0.5928], ["Pd", "2e", 0.6776, 0.25, 0.2218], ["Pd", "2e", 0.871, 0.25, 0.809], ["Au", "2e", 0.5503, 0.25, 0.9012], ["Zn", "2e", 0.1459, 0.25, 0.6894], ["Zn", "2e", 0.7437, 0.25, 0.5235], ["Zn", "2e", 0.9529, 0.25, 0.1047]], "relaxed_in": "r²SCAN", "starting_structure": "a calculated one from the Alexandria database"}, "values": {"plasma_frequency_eV": 4.86, "rms_fermi_velocity_1e5_m_per_s": 6.89, "resistivity_times_mean_free_path_1e-16_ohm_m2": 15.2, "lowest_plasma_frequency_eV": 4.38, "highest_plasma_frequency_eV": 5.36, "resistivity_times_mean_free_path_along_best_axis_1e-16_ohm_m2": 13.2, "resistivity_times_mean_free_path_along_worst_axis_1e-16_ohm_m2": 17.5}, "ground_state": {"method": "r²SCAN", "program": "dft", "energy_above_hull_meV_per_atom": 14, "magnetic_order": "none"}, "notes_on_the_results": {"notes": ["The plasma frequency is 5.36 eV at 20° from [10−1], 4.78 along b and 4.38 at 13° from [101], with a root mean square of 4.86. On their own k-mesh, these sums have 0.28 states per eV and atom at the Fermi level.", "The resistivity times λ is 13.2 × 10⁻¹⁶ Ω m² at 15° from [10−1], 15.7 along b and 17.5 at 8° from [101], with a harmonic mean of 15.2."]}, "run_times": {"this_property": ["r²SCAN single point with band energies, 37 runs (20 atoms, 150 k-points): from 48 s (bands at 77 k-points) to 2.2 min (bands at 320 k-points) on 16 vCPUs (Intel Xeon), summing to 49 min.", "BoltzTraP2, band interpolation and Boltzmann transport, 4 runs (20 atoms, 10 bands): from 4 s (77 irreducible k-points) to 14 s (1,446 irreducible k-points) on 4 vCPUs (AMD EPYC), summing to 30 s.", "BoltzTraP2, band interpolation and Boltzmann transport, 2 runs (20 atoms, 10 bands): 41 s (4,048 irreducible k-points) and 5.1 min (11,385 irreducible k-points) on 32 vCPUs (Intel Xeon).", "Together these used 16 vCPU-hours."]}}